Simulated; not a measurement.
{"formula": "FeRhIr2", "space_group": "I4/mmm", "property": "orbital make-up of the electronic states", "method": {"name": "r²SCAN, with Löwdin's projections of the states", "program": "our DFT code", "known_error": "In our tests on 61 crystals, our DFT code and VASP agreed within 0.05 eV on a centre and 1 point on a share nine times in ten, but another choice of orbitals often changes a share by 10 to 60% of itself, and typically moves a centre by 0.1 eV, or by 0.3 for an early metal's d and 0.7 for a metal's p."}, "notes": ["Our DFT code projects the states on free atoms' orbitals, made orthogonal by Löwdin's method, and our own script averages over energy, so counts and shares are approximate.", "A shell's centre is the mean energy of the middle 80% of its filled states, over all its element's atoms, and its marks are the means around their 10% and 90% points. Its count includes its share of the bonds, so a formally empty shell has one too.", "Energies are from the Fermi level, and states are counted down to −12 eV. A shell may have gaps between its marks, so its centre is a mean and needn't be a level. Weight in a distant band can pull a mark far out, and the centre too.", "Densities of states are of both spins, and are converged to about 5%, except beside narrow peaks and in dips. Those at the Fermi level are averaged over about 0.1 eV, so beside a steep edge they take in its tail.", "The rest of the states lies in shells that aren't named, such as most elements' outer s, or in no orbital, as between the atoms. Most metals' empty p shells aren't projected on, so their neighbours' counts and shares take in part of that weight.", "These states are calculated without spin–orbit coupling, which would split Ir 5d.", "The remaining notes are on the crystal's structure and ground state.", "r²SCAN puts the magnetic metals Cr, Fe and Co too low in energy beside many of their compounds, so one that has been made can seem unstable, most of all where that element is among its competing phases.", "r²SCAN can give a metal moments that are too large, or that the real one lacks, and can choose the wrong order."], "values": {"filled_shells": {"Fe 3d": {"electrons_per_atom": 6.5, "centre_eV": -3.43, "lower_mark_eV": -5.7, "upper_mark_eV": -0.9}, "Rh 4d": {"electrons_per_atom": 8.2, "centre_eV": -3.33, "lower_mark_eV": -6.0, "upper_mark_eV": -0.9}, "Ir 5d": {"electrons_per_atom": 7.9, "centre_eV": -3.45, "lower_mark_eV": -6.1, "upper_mark_eV": -0.8}}, "states_at_the_fermi_level_per_eV_per_atom": 0.71, "mean_states_per_eV_per_atom_in_ranges_from_the_fermi_level": {"−1.5 to 0 eV": 1.17, "−0.3 to 0 eV": 0.79, "0 to 0.3 eV": 0.73, "0 to 1.5 eV": 0.92}, "shares_at_the_fermi_level_percent": {"Ir 5d": 52, "Rh 4d": 20, "Fe 3d": 20, "the rest": 8}, "states_at_the_fermi_level_per_eV_per_atom_of_its_element": {"Fe 3d": 0.57, "Rh 4d": 0.58, "Ir 5d": 0.74}}, "structure": {"cell": {"a": 3.807, "c": 7.54}, "sites": [["Fe", "2a", 0, 0, 0], ["Rh", "2b", 0, 0, 0.5], ["Ir", "4d", 0, 0.5, 0.25]], "relaxed_in": "r²SCAN", "starting_structure": "a calculated one from the Alexandria database"}, "ground_state": {"method": "r²SCAN", "program": "our DFT code", "energy_above_hull_meV_per_atom": 36, "magnetic_order": "ferromagnetic"}, "notes_on_the_results": {"notes": ["Within 1.5 eV of the Fermi level the density of states, per eV and atom and averaged over about 0.1 eV, is highest (1.55) at −1.15 eV. Within 1.5 eV of the Fermi level it is lowest (0.70) at +0.05 eV."]}, "run_times": {"this_property": ["Our DFT code, r²SCAN single point with density of states (4 atoms, 11×11×11 k-mesh, 19×19×19 k-mesh for the density of states, spin-polarised): 11 s on 16 vCPUs (AMD EPYC)."]}}